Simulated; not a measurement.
{"formula": "InNbO4", "space_group": "C2/m", "property": "lattice thermal conductivity", "of": {"temperature_K": 600}, "method": {"name": "the phonons' Boltzmann equation with three-phonon, four-phonon and isotope scattering, and wave-like tunnelling between branches, on forces from r²SCAN", "program": "The DFT code, phono3py 4.13 and FourPhonon 1.3, with our own scripts for the force constants", "known_error": "In our test of r²SCAN near 300 K on 7 crystals with such strongly damped phonons, it was typically a factor of 1.4 from the measured value, and mostly too low."}, "notes": ["The crystal is taken as perfectly ordered, and any mixing of its elements on one kind of site, as in a solid solution, would usually lower the conductivity, and greatly if their masses differ widely.", "The conductivity is a mean over directions, for the perfect lattice as it is at 0 K, whether or not that survives to this temperature.", "The force constants were fitted to the forces in 118 randomly displaced supercells, with Born charges found by perturbation theory with r²SCAN.", "The strongest bonds set the cubic forces' share, which says little of a loosely held atom.", "The carriers' medians are weighted by the heat that each mode carries, and that of the free path needn't be the product of the other two. These medians follow whichever modes still carry the heat, so more scattering can raise them.", "Branches are counted from the lowest at each wavevector.", "The phonons' mesh has 910 wavevectors, and a listed mode's share of the heat is that of all its equivalent wavevectors together. The modes nearest Γ also stand for the longer waves that the mesh misses, so their shares, and those of the lowest frequencies, depend on the mesh.", "Tunnelling between branches is in the conductivity, and is left out of the shares of the heat and of the medians.", "The grains' walls are taken to scatter every phonon. The values by axis within one grain have the bulk crystal's tunnelling.", "Wavevectors q are in the reciprocal axes of the conventional cell.", "The remaining notes are on the crystal's structure and ground state.", "In a wide-gap oxide of Ti, V, Nb, Ta, Mo or W, the gap in r²SCAN is typically 0 to 15% below the measured edge of absorption, by our tests."], "caution": "Some of these results are doubtful; see the notes after them.", "structure": {"cell": {"a": 13.252, "b": 3.89, "c": 6.967, "beta": 107.35}, "sites": [["In", "4i", 0.1942, 0, 0.2986], ["Nb", "4i", 0.0985, 0, 0.7177], ["O", "4i", 0.0502, 0, 0.3695], ["O", "4i", 0.1312, 0, 0.9877], ["O", "4i", 0.2468, 0, 0.6472], ["O", "4i", 0.3731, 0, 0.3051]], "relaxed_in": "r²SCAN", "starting_structure": "a calculated one from the Open Quantum Materials Database"}, "values": {"conductivity_W_per_m_K": 3.5, "conductivity_by_axis_W_per_m_K": {"a": 2.9, "b": 4.7, "c": 2.6}, "principal_conductivities_W_per_m_K": [2.6, 3.1, 4.7], "isotopically_pure_conductivity_W_per_m_K": 3.5, "conductivity_in_100_nm_grains_W_per_m_K": 2.8, "conductivity_by_axis_within_one_100_nm_grain_W_per_m_K": {"a": 2.1, "b": 4.1, "c": 2.1}, "frequency_below_which_heat_is_carried_in_100_nm_grains_cm-1": {"50%": 87, "90%": 501}, "percent_of_heat_by_the_lowest_three_branches_in_100_nm_grains": 58, "lattice_thermal_diffusivity_mm2_per_s": 1.3, "isochoric_heat_capacity_MJ_per_m3_K": 2.67, "heat_carriers": {"median_free_path_nm": 13, "median_speed_km_per_s": 2.9, "median_lifetime_ps": 3.4, "percent_of_heat_capacity_that_carries_half_the_heat": 1.0}, "frequency_below_which_heat_is_carried_cm-1": {"50%": 61, "90%": 362}, "percent_of_heat_by_frequency_cm-1": {"0 to 100": 68, "100 to 200": 14, "200 to 300": 6, "300 to 400": 4, "400 to 500": 1, "500 to 600": 3, "over 600": 5}, "percent_of_heat_by_branch": {"1": 30, "2": 23, "3": 14, "4": 5, "5": 2, "6": 3, "7 to 36": 23}, "modes_that_carry_the_most_heat": [{"branch": 1, "at": "q = (1/5, 0, 0)", "equivalent_wavevectors": 2, "frequency_cm-1": 15, "speed_km_per_s": 2.8, "lifetime_ps": 240, "percent_of_heat": 5.2}, {"branch": 2, "at": "q = (0, 1/13, 0)", "equivalent_wavevectors": 2, "frequency_cm-1": 18, "speed_km_per_s": 2.9, "lifetime_ps": 72, "percent_of_heat": 2.3}, {"branch": 2, "at": "q = (1/5, 0, 0)", "equivalent_wavevectors": 2, "frequency_cm-1": 17, "speed_km_per_s": 4.0, "lifetime_ps": 53, "percent_of_heat": 2.2}, {"branch": 1, "at": "q = (0, 1/13, 1/7)", "equivalent_wavevectors": 4, "frequency_cm-1": 25, "speed_km_per_s": 2.8, "lifetime_ps": 44, "percent_of_heat": 2.1}, {"branch": 2, "at": "q = (0, 0, 1/7)", "equivalent_wavevectors": 2, "frequency_cm-1": 16, "speed_km_per_s": 2.3, "lifetime_ps": 100, "percent_of_heat": 2.0}, {"branch": 1, "at": "q = (1/5, 1/13, 0)", "equivalent_wavevectors": 4, "frequency_cm-1": 23, "speed_km_per_s": 3.4, "lifetime_ps": 29, "percent_of_heat": 1.9}, {"branch": 1, "at": "q = (0, 1/13, 0)", "equivalent_wavevectors": 2, "frequency_cm-1": 15, "speed_km_per_s": 2.5, "lifetime_ps": 67, "percent_of_heat": 1.5}, {"branch": 3, "at": "q = (1/5, 1/13, 0)", "equivalent_wavevectors": 4, "frequency_cm-1": 56, "speed_km_per_s": 6.4, "lifetime_ps": 5.3, "percent_of_heat": 1.3}], "heat_capacity_weighted_anharmonic_linewidth_percent_of_frequency": 5.7, "cubic_forces_at_classical_thermal_displacements_percent_of_harmonic": 20, "four_phonon_percent_of_heat_carrying_phonons_scattering": 14, "tunnelling_percent_of_conductivity": 18}, "ground_state": {"method": "r²SCAN", "program": "dft", "energy_above_hull_meV_per_atom": 45, "magnetic_order": "none"}, "notes_on_the_results": {"notes": ["The direction of the lowest principal value lies 21° from c.", "The conductivity would be 15% higher without four-phonon scattering, and 1% lower in the relaxation-time approximation.", "Our own correction for the longest sound waves, which phono3py's mesh samples poorly, gives 9% of the conductivity.", "Tunnelling isn't calculated again for the mean values without four-phonon scattering, with one isotope of each element and in grains, but is held at 0.63 W/(m K).", "By the fitted force constants, the lowest optical mode at Γ is 82 cm⁻¹, moving the atoms mostly along b, with 78% of its kinetic energy on Nb and 15% on In; and the lowest mode of the waves that double the cell, at q = (0, 0, 1/2), is 38 cm⁻¹, moving the atoms mostly along b, with 41% of its kinetic energy on In, 39% on Nb and 20% on O. Under 40 cm⁻¹ the fit can be off by tens of cm⁻¹, and can hide a weak instability.", "At 600 K its phonons are strongly damped. Heat then also shifts their frequencies, which is left out, and can change the value by a third or more.", "A separate calculation of its harmonic spectrum, by frozen waves, found no imaginary mode at its own wavevectors.", "The remaining notes are on the crystal's structure and ground state.", "The crystal lies 45 meV per atom above another structure of this formula, a measured one (COD 1524100) in space group P2/c."]}, "run_times": {"this_property": ["Drawing of randomly displaced supercells: 2 s on 4 vCPUs (Intel Xeon).", "r²SCAN single point, 100 runs: from 11 s (36 atoms, 4 k-points) to 32 s (48 atoms, 2×2×2 k-mesh) on 4 vCPUs (AMD EPYC), summing to 35 min.", "r²SCAN single point, 22 runs (60 atoms): from 9 s (2×2×2 k-mesh) to 16 s (8 k-points) on 16 vCPUs (AMD EPYC), summing to 4.5 min.", "r²SCAN DFPT permittivity and Born charges with their ground state (12 atoms, 72 k-points, further k-points of its own for the field's response): 16 s on 16 vCPUs (AMD EPYC).", "phono3py and FourPhonon, phonon Boltzmann transport with three-phonon scattering and randomly sampled four-phonon processes, after a fit of force constants to given forces (12 atoms, 910 three-phonon q-points): 5.8 min on 16 vCPUs (AMD EPYC).", "Together these used 5.1 vCPU-hours."]}}